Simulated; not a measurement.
{"formula": "C10H16FeN6O2", "space_group": "Cc", "property": "refractive index and optical absorption", "method": {"name": "r²SCAN+rVV10 by independent particles, moved to HSE06's gap, without excitons, local fields, phonons or spin–orbit coupling", "program": "dft"}, "notes": ["The onsets rest on HSE06's gap, which is too narrow in such crystals, and leave out excitons, which lower a real edge and so take back much of that error, or reverse it. In our two tests, that gap lay 0.3 and 0.4 eV above the measured edge of absorption.", "Coordinates of k are in the reciprocal axes of the conventional cell.", "The remaining notes are on the crystal's structure and ground state.", "In a crystal of molecules, the gap in r²SCAN+rVV10 was typically 35 to 45% narrower than by G₀W₀ in our tests."], "caution": "Some of these results are doubtful; see the notes after them.", "values": {"refractive_index_at_long_wavelengths": 1.85, "electronic_permittivity": 3.43, "refractive_index_at_589_nm": 1.93, "refractive_index_at_589_nm_by_polarisation": {"at 30° from c": 1.79, "along b": 1.98, "at 20° from a": 2.01}, "birefringence_at_long_wavelengths": 0.183, "birefringence_at_589_nm": 0.224, "abbe_number": 14, "onset_of_direct_absorption_at_1_per_μm_eV": 3.55, "onset_above_band_gap_eV": 0.0, "onset_of_direct_absorption_at_10_per_μm_eV": 3.63, "direct_absorption_at_589_nm_per_μm": 0, "efficiency_of_an_ideal_solar_cell_0.5_μm_thick_by_direct_absorption_percent": 1.1}, "structure": {"cell": {"a": 12.951, "b": 8.834, "c": 11.517, "beta": 100.59}, "sites": [["Fe", "4a", -0.0011, 0.2288, -0.0017], ["C", "4a", -0.0011, 0.0649, 0.6873], ["C", "4a", 0.0676, 0.1927, 0.1582], ["C", "4a", 0.1363, 0.0732, 0.33], ["C", "4a", 0.1799, 0.423, 0.1868], ["C", "4a", 0.1873, 0.2071, 0.3289], ["C", "4a", 0.2948, 0.0444, 0.0989], ["C", "4a", 0.3055, 0.2265, 0.6603], ["C", "4a", 0.3445, 0.1339, 0.0313], ["C", "4a", 0.4175, 0.1004, 0.5341], ["C", "4a", 0.4874, 0.0985, 0.9153], ["O", "4a", 0.1535, 0.3248, 0.8721], ["O", "4a", 0.377, 0.4748, 0.9118], ["N", "4a", 0.0635, 0.0664, 0.2258], ["N", "4a", 0.0879, 0.2908, 0.928], ["N", "4a", 0.1439, 0.279, 0.2247], ["N", "4a", 0.3403, 0.0971, 0.6004], ["N", "4a", 0.4189, 0.0443, 0.9927], ["N", "4a", 0.4244, 0.4155, 0.4539], ["H", "4a", -0.028, 0.2814, 0.3989], ["H", "4a", 0.0694, 0.417, 0.4561], ["H", "4a", 0.0268, 0.1207, 0.6142], ["H", "4a", 0.1137, 0.5006, 0.1651], ["H", "4a", 0.1437, -0.016, 0.3948], ["H", "4a", 0.237, 0.4703, 0.2587], ["H", "4a", 0.2552, 0.2999, 0.5974], ["H", "4a", 0.2316, 0.0672, 0.145], ["H", "4a", 0.2518, 0.2557, 0.3901], ["H", "4a", 0.2155, 0.4072, 0.1087], ["H", "4a", 0.2614, 0.1871, 0.7264], ["H", "4a", 0.3331, 0.2506, 0.0047], ["H", "4a", 0.3731, 0.2914, 0.7034], ["H", "4a", 0.4728, 0.0361, 0.832], ["H", "4a", 0.4178, 0.4698, 0.1568], ["H", "4a", 0.5025, 0.3578, 0.2612]], "relaxed_in": "r²SCAN+rVV10", "starting_structure": "a measured one from the Crystallography Open Database"}, "ground_state": {"method": "r²SCAN+rVV10", "program": "dft", "energy_above_hull_meV_per_atom": 307, "magnetic_order": "none"}, "notes_on_the_results": {"notes": ["The shift to HSE06's gap, of 1.19 eV, is probably set by d or f levels. It would then be false for the other transitions, and this spectrum far from the real one.", "Every transition is moved up by 1.19 eV, which makes the least direct gap 3.55 eV, as in HSE06. That is also its band gap.", "The transition across r²SCAN+rVV10's least direct gap, at the zone-boundary point k = (1, 0, 0), is weak: its Kane energy 2|p|²/m is 0.25 eV, as a mean over polarisations. That is summed over the 2 transitions within about 0.03 eV of the lowest. The first transition at that point whose mean Kane energy is 1 eV or more lies 0.87 eV higher. But absorption is strong just above that gap, so the transition across the least direct gap doesn't describe the edge.", "Some polarisation reaches 1 per μm at 3.55 eV, and at 3.83 eV all of them do, a spread of 0.28 eV. The first polarisation lies along a and the last perpendicular to the ab plane, 89° apart.", "Up to 11 eV, the mean ε₂, smoothed by 0.1 eV, has 6 peaks, of which the lowest in energy and the most prominent are 0.96 at 3.7 eV, 4.9 at 4.4 eV, 6.5 at 5.0 eV and 3.6 at 8.0 eV.", "If this gap lies between the filled and the empty d levels of Fe, HSE06 may overstate it, since in pyrite it sets such levels over 1 eV farther apart than GW does (Zhang and Jiang, 2021, Front. Chem. 9, 747972). The onsets would then be too high, and the index too low.", "The remaining notes are on the crystal's structure and ground state.", "Its volume ends 5% smaller than in the measured structure from which it began. The calculation leaves out thermal and zero-point expansion."], "on_the_method": {"known_error": "In our test on pyrite, in which so large a shift was set by d levels, this method put the edge of absorption over 1 eV too high."}}, "run_times": {"this_property": ["HSE06 single point with band energies (70 atoms, 18 k-points, bands at 4 k-points): 82 s on 32 vCPUs (Intel Xeon).", "r²SCAN+rVV10 single point with independent-particle optics (70 atoms, 30 k-points, 286 bands, k·p interpolation between the k-points): 2.7 min on 16 vCPUs (Intel Xeon).", "r²SCAN+rVV10 single point with independent-particle optics (70 atoms, 30 k-points, 1 k-point for the optics, 99 empty bands): 88 s on 16 vCPUs (Intel Xeon).", "Together these used 1.8 vCPU-hours."]}}